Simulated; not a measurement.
{"formula": "MgCu2", "space_group": "Fd-3m", "property": "relaxed structure and ground state", "method": {"name": "SCAN", "program": "VASP 6.6.1", "in_general": "The crystal is relaxed with density functional theory in VASP, a plane-wave PAW code, using SCAN, a meta-GGA functional, with spin. DFT starts from a learned potential's guess (PET-MAD or PET-OMat) where that lies near the starting structure, and from the starting structure too where the guess goes far. A few collinear magnetic orders are tried wherever a moment survives, and the relaxation keeps the starting symmetry unless such an order lowers it. All this is at 0 K, for perfectly ordered crystals, without zero-point energy, spin–orbit coupling, a Hubbard U or long-range dispersion forces. VASP gives the energies, forces and stresses, and our own optimiser moves the atoms and the cell, with the stress corrected for the finite cutoff."}, "values": {"volume_Å3_per_atom": 13.76, "density_g_per_cm3": 6.09, "formation_energy_eV_per_atom": -0.185, "band_gap_eV": 0.0, "magnetic_order": "none"}, "structure": {"origin_choice": 2, "cell": {"a": 6.912}, "sites": [["Mg", "8a", 0.125, 0.125, 0.125], ["Cu", "16d", 0.5, 0.5, 0.5]], "relaxed_in": "SCAN", "starting_structure": "a measured one from the Crystallography Open Database", "before_relaxation": {"space_group": "Fd-3m", "origin_choice": 2, "cell": {"a": 7.021}, "sites": [["Mg", "8a", 0.125, 0.125, 0.125], ["Cu", "16d", 0.5, 0.5, 0.5]]}}, "measured": ["Measured at an unlisted temperature: a = 7.021 Å (Zeitschrift für Metallkunde 43, 396, 1952; COD 1524810). The relaxed volume is 4.6% smaller."], "notes_on_the_results": {"notes": ["Relaxed MgCu₂: space group Fd-3m, 6 atoms in the primitive cell, 13.76 Å³ per atom, 6.09 g/cm³", "Neighbours: Mg has 12 Cu at 2.87 Å and 4 Mg at 2.99 Å. Cu has 6 Cu at 2.44 Å and 6 Mg at 2.87 Å [icosahedron].", "Formation energy: −0.185 eV per atom, from hcp Mg (space group P6_3/mmc) and fcc Cu (space group Fm-3m).", "Magnetism: no moments. No lower state came from starting with parallel spins.", "Band gap (SCAN): none, so it is a metal. The density of states at the Fermi level, averaged over about 0.1 eV, is 0.38 per eV per atom."]}, "run_times": {"this_calculation": ["VASP, SCAN single point, 4 runs (6 atoms): from 1.7 min (7×7×7 k-mesh, light settings) to 2.8 min (7×7×7 k-mesh, spin-polarised, light settings) on 4 vCPUs (AMD EPYC), summing to 8.5 min.", "The learned potential PET-OMat, finite-difference Hessian to precondition DFT's relaxation, 2 runs (6 atoms): 8 to 10 s each on 4 vCPUs.", "VASP, SCAN relaxation (6 atoms, 6×6×6 k-mesh, 3 steps): 5.3 min on 4 vCPUs (AMD EPYC).", "VASP, SCAN relaxation (6 atoms, 8×8×8 k-mesh, 3 steps): 2.9 min on 16 vCPUs (Intel Xeon).", "VASP, SCAN single point with band energies (6 atoms, 8×8×8 k-mesh, bands at 68 k-points): 4.5 min on 4 vCPUs (AMD EPYC).", "Together these used 2.0 vCPU-hours."]}}